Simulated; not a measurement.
{"formula": "Mg2GaPN4", "space_group": "Pmn2_1", "property": "band gap", "method": {"name": "HSE06, without phonons or spin–orbit coupling, but for the values that name the coupling", "program": "dft"}, "values": {"band_gap_eV": 4.05, "gap_type": "direct", "valence_top_at": "Γ", "conduction_bottom_at": "Γ", "least_direct_gap_eV": 4.05, "band_gap_with_spin_orbit_eV": 4.05}, "structure": {"cell": {"a": 6.143, "b": 5.634, "c": 5.075}, "sites": [["Mg", "4b", 0.248, 0.1709, 0], ["Ga", "2a", 0, 0.3542, 0.4932], ["P", "2a", 0, 0.6643, 0.9903], ["N", "2a", 0, 0.3924, 0.1111], ["N", "2a", 0, 0.6552, 0.667], ["N", "4b", 0.2225, 0.8126, 0.089]], "relaxed_in": "r²SCAN", "starting_structure": "a calculated one from the Alexandria database"}, "ground_state": {"method": "r²SCAN", "program": "dft", "energy_above_hull_meV_per_atom": 35, "band_gap_eV": 3.13, "magnetic_order": "none"}, "notes_on_the_results": {"notes": ["Spin–orbit coupling doesn't change the gap in r²SCAN on this structure, and so is taken not to change HSE06's."], "on_the_method": {"known_error": "In our tests on crystals other than halides to which it gave 4 to 6 eV, HSE06 missed 14 measured band gaps by 0.4 eV on average, nearly always too narrow, and 28 edges of absorption by as much, either way."}}, "run_times": {"this_property": ["HSE06 single point with band energies (16 atoms, 36 k-points, bands at 1 k-point): 21 s on 16 vCPUs (AMD EPYC).", "r²SCAN+SOC single point with band energies (16 atoms, 54 k-points, with a search for the band edges): 99 s on 16 vCPUs (AMD EPYC).", "Together these used 32 vCPU-minutes.", "Of these, the runs added for a study of the band edges with spin–orbit coupling used 26 vCPU-minutes."]}}